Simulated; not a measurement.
{"material": "amorphous In₇Se₆₉Te₂₄", "family": "selector and phase-change alloys", "design": {"base": "Se", "second": "Te", "second_percent": 24, "third": "In", "third_percent": 7, "fourth": null, "fourth_percent": 0}, "nominal_atomic_percent": {"In": 7.0, "Se": 69.0, "Te": 24.0}, "method": "One cell of this glass. A learned potential (a NEP) made a melt of about 100 atoms at 1400 K. The DFT code then cooled it on r²SCAN+rVV10's own forces, from 1200 to 300 K at 14 K/ps under 0.3 GPa, at Γ, with large-core PAW datasets, a cutoff of 300 eV, a smearing of 0.15 eV, steps of 10 fs and a loose convergence of the electrons. It then relaxed the atoms and the volume at 0 K, with its usual datasets. One cell's values scatter about the glass's. The load was chosen to bring six trial glasses near their measured densities when a learned potential cooled them. So fast a quench leaves more disorder than a real glass has, and the composition may really crystallise or unmix. The DFT code calculated the cells in r²SCAN+rVV10 at Γ, without spin. A cell counts as relaxed if no force is over 0.15 eV/Å. A learned potential proposes how the ions follow a strain or a field, and directions in which it slides are pinned. That can leave one cell's modulus a fifth too high. The moduli are Voigt's averages, an upper bound. Neighbours are counted within 0.4 Å of the sum of their covalent radii but not across four-membered rings, and their means are over the atoms. The mean bond length averages each kind of bond's median. The formation energy is from the elements' crystals, in the same build and at the same cutoff but on their own k-meshes, with no correction. The electrons' responses are plain r²SCAN's. ε∞ and the Born charges are by perturbation theory, on a shifted 2×2×2 mesh. The spectrum is the DFT code's, of independent electrons on a 2×2×2 mesh, with the empty bands raised by HSE06's shift. Tauc's line is fitted where α is 100,000 to 400,000 per cm. The index is at 1550 nm, from that spectrum alone. The index leaves out the defects' absorption, below the Tauc gap or under 0.25 eV in r²SCAN. From that cut up to the foot of the range of Tauc's fit, or to 0.2 eV above the cut if that is higher, ε₂ is capped by a curve of Tauc's form, (1 − cut/E)², which is scaled to meet the spectrum there, so that ε₂ falls to zero with no step. That shape is a choice. The cut, and the share of ε₂ that the cap keeps, are the whole glass's. A nearly gapless cell's index can be a fifth from the others'. In plain r²SCAN this cell's gap is 0.91 eV at Γ, but 0.83 eV on the spectrum's mesh, so a gap at Γ overstates its band gap.", "check_against_measurements": "None of these values has been checked against measurements.", "atoms_in_the_cell": {"In": 8, "Se": 70, "Te": 24}, "density_g_per_cm3": 4.814, "youngs_modulus_gpa": null, "mean_coordination": 2.275, "mean_bond_length_angstrom": 2.542, "formation_energy_ev_per_atom": -0.027, "static_dielectric_constant": 16.74, "refractive_index": 3.116, "tauc_gap_ev": null, "bulk_modulus_gpa": null, "shear_modulus_gpa": null, "electronic_dielectric_constant": 9.636, "hse06_gap_between_levels_at_gamma_ev": 1.301, "failures": [], "structure_relaxed_by_dft": {"cubic_cell_side_angstrom": 14.858, "positions_angstrom": {"In": [[13.841, 8.129, 0.8], [4.391, 1.948, 10.685], [2.557, 7.507, 0.596], [12.559, 0.832, 2.202], [9.56, 1.518, 3.86], [11.643, 13.902, 5.286], [7.88, 8.279, 13.849], [8.47, 14.632, 11.118]], "Se": [[6.203, 0.93, 2.606], [14.076, 9.651, 11.216], [6.963, 1.479, 9.806], [0.87, 2.224, 10.144], [10.53, 4.854, 12.595], [5.015, 13.907, 5.599], [3.485, 14.84, 12.114], [9.005, 12.603, 9.587], [14.848, 13.5, 10.641], [7.883, 6.498, 1.01], [0.71, 10.923, 14.695], [14.408, 1.734, 0.694], [3.758, 9.824, 1.269], [3.106, 9.262, 12.132], [14.331, 2.226, 12.022], [10.002, 3.261, 7.449], [11.566, 6.845, 0.773], [14.289, 4.498, 12.645], [0.799, 14.105, 4.018], [10.118, 1.313, 1.223], [11.917, 9.265, 4.397], [9.882, 10.719, 11.935], [8.273, 3.748, 3.883], [11.467, 5.012, 8.029], [1.147, 10.635, 8.586], [8.983, 14.123, 4.969], [7.172, 4.806, 9.55], [10.479, 1.122, 11.982], [0.905, 13.279, 14.812], [9.796, 8.041, 10.171], [2.968, 10.359, 5.138], [8.568, 13.182, 0.014], [9.26, 7.699, 7.776], [14.09, 7.044, 8.811], [6.49, 6.525, 12.443], [12.082, 1.674, 4.649], [0.984, 3.167, 5.17], [12.993, 11.979, 6.548], [13.59, 5.867, 5.058], [6.48, 13.51, 2.284], [11.783, 14.817, 8.026], [2.972, 3.913, 13.945], [10.307, 10.932, 4.188], [13.871, 10.544, 4.975], [3.614, 4.265, 11.702], [5.661, 12.471, 9.367], [13.29, 10.634, 0.451], [9.502, 3.223, 11.315], [1.697, 4.06, 3.075], [3.784, 2.175, 8.108], [4.914, 12.451, 3.82], [12.529, 5.437, 11.432], [8.861, 10.015, 1.097], [8.581, 9.814, 7.024], [0.62, 7.525, 13.752], [14.418, 2.498, 8.203], [5.235, 10.253, 11.703], [10.348, 4.723, 3.342], [13.857, 11.836, 12.011], [2.995, 7.506, 10.61], [4.146, 5.45, 0.511], [10.812, 11.851, 2.059], [11.625, 6.438, 6.16], [3.623, 6.644, 4.973], [6.261, 10.331, 13.799], [6.541, 9.004, 3.714], [10.356, 8.594, 12.929], [0.844, 7.877, 2.764], [4.891, 1.788, 0.813], [12.757, 13.165, 2.824]], "Te": [[4.727, 6.119, 7.28], [6.873, 12.942, 7.316], [10.579, 12.731, 13.375], [6.566, 1.858, 13.768], [2.92, 8.714, 8.326], [6.191, 9.5, 6.17], [7.759, 4.43, 7.059], [1.695, 10.454, 2.646], [12.578, 9.158, 9.154], [5.589, 6.587, 3.395], [2.379, 13.528, 2.065], [9.589, 7.886, 2.223], [2.814, 4.495, 8.356], [14.388, 4.037, 1.773], [7.775, 0.76, 7.373], [0.468, 7.214, 6.635], [2.517, 12.064, 6.984], [7.18, 7.34, 10.17], [11.523, 12.78, 9.707], [2.167, 0.947, 5.462], [14.315, 0.12, 7.32], [6.629, 13.955, 13.3], [10.687, 3.865, 0.904], [2.52, 13.129, 10.462]]}}, "notes_on_the_results": {"why_null": "Values of tauc_gap_ev that aren't known to be sound are left out. Values of youngs_modulus_gpa, bulk_modulus_gpa and shear_modulus_gpa that aren't known to be sound are left out."}, "run_times": ["melt and quench on a learned NEP in LAMMPS, and an anneal on PET-MAD-S 1.6, of which only 4 hot melts are used here, 6 runs (98 to 102 atoms): 703 to 1,105 s each on 4 vCPUs (AMD EPYC, Intel Xeon).", "r²SCAN+rVV10 dynamics in the DFT code, for one of a quench's four stages, 16 runs (98 to 102 atoms): 197 to 259 s each on one H100.", "r²SCAN+rVV10 relaxation, 4 runs (98 to 102 atoms): 144 to 419 s each on 8 vCPUs (AMD EPYC).", "r²SCAN optical spectrum and HSE06 levels in the DFT code, 4 runs (98 to 102 atoms): 137 to 185 s each on 16 vCPUs (AMD EPYC).", "r²SCAN+rVV10 elastic constants in the DFT code, with the ions' moves proposed by the learned potential PET-MAD-S 1.6, 4 runs (98 to 102 atoms): 251 to 414 s each on 16 vCPUs (AMD EPYC, Intel Xeon).", "r²SCAN response to a field in the DFT code, 4 runs (98 to 102 atoms): 22 to 27 s each on one H100.", "r²SCAN+rVV10 force constants in the DFT code, along moves proposed by the learned potential PET-MAD-S 1.6, 4 runs (98 to 102 atoms): 159 to 769 s each on 16 vCPUs (AMD EPYC, Intel Xeon)."]}